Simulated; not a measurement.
{"series": "The resistance that guests add to the Σ13 (510)[001] symmetric tilt boundary of W (bcc)", "what_changes": "the guest", "about": "These values are gathered from the members' own records, and the series may have further members that aren't given here. A pair of members is compared in the methods that have both. The methods disagree on it if two put it in opposite orders, each by more than any stated margin, and it's otherwise too close to tell if one is within that margin. Signs are counted likewise. A percentage is null where the mean size is within the margin. Agreement between methods doesn't show that they're right.", "quantities": [{"quantity": "the added specific resistance at 1.3 guests per nm², in fΩ m²", "methods_and_checks": ["Landauer transmission from plane-wave DFT, in r²SCAN, PBEsol, LAK (the meta-GGA of Lebeda, Aschebrock and Kümmel) and PBEsol+SOC (with spin–orbit coupling), across one flat, ordered boundary that r²SCAN relaxed from potentials' proposals. The resistance leaves out the perfect crystals' ballistic one. We found no usable measurement of what a known amount of an impurity adds to a boundary's resistance. On elemental metals' clean boundaries this method missed its lab check, as in earlier studies, since real polycrystals resisted up to several times as much. The guests are an ordered array, relaxed from the lowest site that a dilute search found."], "members": [{"member": "B", "note": "The clean boundary has 0.788 fΩ m² in r²SCAN. In r²SCAN and PBEsol and LAK and PBEsol+SOC this cell or the clean one lacks the second, refined self-consistent run, so their difference is less sure.", "r²SCAN": -0.06, "PBEsol": -0.052, "LAK": -0.066, "PBEsol+SOC": -0.059}, {"member": "C", "note": "The clean boundary has 0.788 fΩ m² in r²SCAN. In r²SCAN and PBEsol and LAK and PBEsol+SOC this cell or the clean one lacks the second, refined self-consistent run, so their difference is less sure.", "r²SCAN": 0.027, "PBEsol": 0.02, "LAK": 0.012, "PBEsol+SOC": 0.033}, {"member": "F", "note": "The clean boundary has 0.788 fΩ m² in r²SCAN. In r²SCAN and PBEsol and LAK and PBEsol+SOC this cell or the clean one lacks the second, refined self-consistent run, so their difference is less sure.", "r²SCAN": 0.505, "PBEsol": 0.422, "LAK": 0.672, "PBEsol+SOC": 0.517}, {"member": "H", "note": "The clean boundary has 0.788 fΩ m² in r²SCAN. In r²SCAN and PBEsol and LAK and PBEsol+SOC this cell or the clean one lacks the second, refined self-consistent run, so their difference is less sure.", "r²SCAN": -0.048, "PBEsol": -0.045, "LAK": -0.057, "PBEsol+SOC": -0.046}, {"member": "N", "note": "The clean boundary has 0.788 fΩ m² in r²SCAN. In r²SCAN and PBEsol and LAK and PBEsol+SOC this cell or the clean one lacks the second, refined self-consistent run, so their difference is less sure.", "r²SCAN": 0.162, "PBEsol": 0.14, "LAK": 0.215, "PBEsol+SOC": 0.173}, {"member": "O", "note": "The clean boundary has 0.788 fΩ m² in r²SCAN. In r²SCAN and PBEsol and LAK and PBEsol+SOC this cell or the clean one lacks the second, refined self-consistent run, so their difference is less sure.", "r²SCAN": 0.228, "PBEsol": 0.197, "LAK": 0.287, "PBEsol+SOC": 0.216}, {"member": "Si", "note": "The clean boundary has 0.788 fΩ m² in r²SCAN. In r²SCAN and PBEsol and LAK and PBEsol+SOC this cell or the clean one lacks the second, refined self-consistent run, so their difference is less sure.", "r²SCAN": 0.001, "PBEsol": 0.01, "LAK": 0.013, "PBEsol+SOC": 0.01}], "agreement": {"margin": 0.024, "all methods": {"on_each_member's_sign": {"agree": 5, "disagree": 0, "too_close_to_tell": 2}, "on_each_pair's_order": {"agree": 19, "disagree": 0, "too_close_to_tell": 2}}, "PBEsol against r²SCAN": {"on_each_member's_sign": {"agree": 5, "disagree": 0, "too_close_to_tell": 2}, "on_each_pair's_order": {"agree": 19, "disagree": 0, "too_close_to_tell": 2}, "mean_difference": -0.0176, "mean_absolute_difference_as_percent_of_the_mean_size": 15.8, "mean_absolute_difference_in_changes_between_members_as_percent_of_their_mean_size": 15.7}, "LAK against r²SCAN": {"on_each_member's_sign": {"agree": 5, "disagree": 0, "too_close_to_tell": 2}, "on_each_pair's_order": {"agree": 19, "disagree": 0, "too_close_to_tell": 2}, "mean_difference": 0.0373, "mean_absolute_difference_as_percent_of_the_mean_size": 31.1, "mean_absolute_difference_in_changes_between_members_as_percent_of_their_mean_size": 30.8}, "PBEsol+SOC against r²SCAN": {"on_each_member's_sign": {"agree": 6, "disagree": 0, "too_close_to_tell": 1}, "on_each_pair's_order": {"agree": 19, "disagree": 0, "too_close_to_tell": 2}, "mean_difference": 0.00414, "mean_absolute_difference_as_percent_of_the_mean_size": 5.1, "mean_absolute_difference_in_changes_between_members_as_percent_of_their_mean_size": 4.1}}}, {"quantity": "the added specific resistance at 3.91 guests per nm², in fΩ m²", "methods_and_checks": ["Landauer transmission from plane-wave DFT, in r²SCAN, PBEsol, LAK (the meta-GGA of Lebeda, Aschebrock and Kümmel) and PBEsol+SOC (with spin–orbit coupling), across one flat, ordered boundary that r²SCAN relaxed from potentials' proposals. The resistance leaves out the perfect crystals' ballistic one. We found no usable measurement of what a known amount of an impurity adds to a boundary's resistance. On elemental metals' clean boundaries this method missed its lab check, as in earlier studies, since real polycrystals resisted up to several times as much. The guests are an ordered array, relaxed from the lowest site that a dilute search found."], "members": [{"member": "B", "note": "The clean boundary has 0.788 fΩ m² in r²SCAN. In r²SCAN and PBEsol and LAK and PBEsol+SOC this cell or the clean one lacks the second, refined self-consistent run, so their difference is less sure.", "r²SCAN": 0.23, "PBEsol": 0.219, "LAK": 0.159, "PBEsol+SOC": 0.271}, {"member": "C", "note": "The clean boundary has 0.788 fΩ m² in r²SCAN. In r²SCAN and PBEsol and LAK and PBEsol+SOC this cell or the clean one lacks the second, refined self-consistent run, so their difference is less sure.", "r²SCAN": 0.693, "PBEsol": 0.566, "LAK": 0.781, "PBEsol+SOC": 0.623}, {"member": "F", "note": "The clean boundary has 0.788 fΩ m² in r²SCAN. In r²SCAN and PBEsol and LAK and PBEsol+SOC this cell or the clean one lacks the second, refined self-consistent run, so their difference is less sure.", "r²SCAN": 1.21, "PBEsol": 0.974, "LAK": 1.54, "PBEsol+SOC": 1.05}, {"member": "H", "note": "The clean boundary has 0.788 fΩ m² in r²SCAN. In r²SCAN and PBEsol and LAK and PBEsol+SOC this cell or the clean one lacks the second, refined self-consistent run, so their difference is less sure.", "r²SCAN": -0.088, "PBEsol": -0.066, "LAK": -0.095, "PBEsol+SOC": -0.073}, {"member": "N", "note": "The clean boundary has 0.788 fΩ m² in r²SCAN. From its start at the searched site the grains slid by 0.4 Å, and neighbours' distances changed by up to 0.2 Å. So the boundary has changed its form, and the added resistance includes that. In r²SCAN and PBEsol and LAK and PBEsol+SOC this cell or the clean one lacks the second, refined self-consistent run, so their difference is less sure.", "r²SCAN": 0.674, "PBEsol": 0.574, "LAK": 0.848, "PBEsol+SOC": 0.677}, {"member": "O", "note": "The clean boundary has 0.788 fΩ m² in r²SCAN. In r²SCAN and PBEsol and LAK and PBEsol+SOC this cell or the clean one lacks the second, refined self-consistent run, so their difference is less sure.", "r²SCAN": 0.738, "PBEsol": 0.619, "LAK": 0.928, "PBEsol+SOC": 0.749}, {"member": "Si", "note": "The clean boundary has 0.788 fΩ m² in r²SCAN. In r²SCAN and PBEsol and LAK and PBEsol+SOC this cell or the clean one lacks the second, refined self-consistent run, so their difference is less sure.", "r²SCAN": 0.544, "PBEsol": 0.477, "LAK": 0.606, "PBEsol+SOC": 0.584}], "agreement": {"margin": 0.024, "all methods": {"on_each_member's_sign": {"agree": 7, "disagree": 0}, "on_each_pair's_order": {"agree": 20, "disagree": 0, "too_close_to_tell": 1}}, "PBEsol against r²SCAN": {"on_each_member's_sign": {"agree": 7, "disagree": 0}, "on_each_pair's_order": {"agree": 20, "disagree": 0, "too_close_to_tell": 1}, "mean_difference": -0.0911, "mean_absolute_difference_as_percent_of_the_mean_size": 16.3, "mean_absolute_difference_in_changes_between_members_as_percent_of_their_mean_size": 20.9}, "LAK against r²SCAN": {"on_each_member's_sign": {"agree": 7, "disagree": 0}, "on_each_pair's_order": {"agree": 20, "disagree": 0, "too_close_to_tell": 1}, "mean_difference": 0.109, "mean_absolute_difference_as_percent_of_the_mean_size": 22.1, "mean_absolute_difference_in_changes_between_members_as_percent_of_their_mean_size": 33.8}, "PBEsol+SOC against r²SCAN": {"on_each_member's_sign": {"agree": 7, "disagree": 0}, "on_each_pair's_order": {"agree": 20, "disagree": 0, "too_close_to_tell": 1}, "mean_difference": -0.0171, "mean_absolute_difference_as_percent_of_the_mean_size": 8.1, "mean_absolute_difference_in_changes_between_members_as_percent_of_their_mean_size": 16.5}}}]}